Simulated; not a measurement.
{"formula": "CdSb2F12", "space_group": "P-1", "property": "one free layer's structure and bands, and the energy to peel it off the crystal", "method": {"name": "r²SCAN+rVV10, with HSE06 for the gap that is marked so", "program": "dft", "known_error": "In our tests its exfoliation energies lay within the wide scatter of measurements for three crystals and 35% under the one measurement for a fourth, the gaps of 11 monolayers were on average a fifth narrower than tunnelling spectra give on a substrate (which itself narrows them), and the ionisation energies of three dichalcogenides were within 0.15 eV of the usual values on a substrate, so that with the narrow gaps their affinities came out 0.4 to 0.6 eV too large, while wide-gap BN's ionisation energy was 1.5 eV too small. Those tests were all without HSE06."}, "notes": ["Here k is in the reciprocal vectors of the layer's cell.", "The layer's other figures leave out spin–orbit coupling.", "The shortest contact between the crystal's layers is F–F.", "The layer was relaxed with about 14 Å of vacuum between its images, keeping its symmetry, and wasn't tested for distortions or unstable vibrations. Its cell is converged to about 0.3% by its stress, with any steps made between relaxations in fixed cells.", "The space group and the ground state are the bulk crystal's, as are the sizes of the errors in the later notes, though their warnings about the method hold for the layer too.", "The remaining notes are on the crystal's structure and ground state.", "The gap of a halide in r²SCAN+rVV10 is typically 25 to 35% too narrow, by our tests."], "caution": "Some of these results are doubtful; see the notes after them.", "structure": {"free_layer": {"layer_group_in_its_standard_setting": "p-1", "cell": {"a": 5.009, "b": 5.549, "gamma": 115.67}, "columns": ["element", "x", "y", "height_Å"], "atoms": [["Cd", 0.0, 0.0, 0.0], ["Sb", 0.3057, 0.6163, -2.245], ["Sb", 0.6943, 0.3837, 2.245], ["F", 0.4097, 0.4874, -3.764], ["F", 0.2842, 0.9089, -3.056], ["F", 0.8996, 0.3943, -2.337], ["F", 0.7179, 0.8261, -1.799], ["F", 0.3359, 0.3419, -1.138], ["F", 0.236, 0.7539, -0.544], ["F", 0.764, 0.2462, 0.544], ["F", 0.6641, 0.6581, 1.138], ["F", 0.2821, 0.1739, 1.799], ["F", 0.1004, 0.6057, 2.337], ["F", 0.7158, 0.0911, 3.056], ["F", 0.5903, 0.5126, 3.764]], "relaxed_in": "r²SCAN+rVV10"}, "bulk_crystal": {"cell": {"a": 5.02, "b": 5.552, "c": 8.598, "alpha": 105.06, "beta": 90.46, "gamma": 115.78}, "sites": [["Cd", "1a", 0, 0, 0], ["Sb", "2i", 0.2361, 0.4804, 0.7272], ["F", "2i", 0.1725, 0.7433, 0.2831], ["F", "2i", 0.1953, 0.7279, 0.6299], ["F", "2i", 0.2208, 0.7225, 0.9341], ["F", "2i", 0.2983, 0.2719, 0.861], ["F", "2i", 0.2939, 0.2563, 0.5434], ["F", "2i", 0.3383, 0.285, 0.2174]], "relaxed_in": "r²SCAN+rVV10", "starting_structure": "a guess, made by putting other elements into another crystal's structure, and relaxing or resizing it with learned potentials"}}, "values": {"exfoliation_energy_meV_per_Å2": 17.3, "exfoliation_energy_meV_per_atom": 29, "layer_band_gap_eV": 5.21, "layer_gap_is_direct": null, "layer_least_direct_gap_eV": 5.27, "layer_least_direct_gap_at": "Γ", "layer_band_gap_hse06_eV": 6.72, "layer_band_gap_with_spin_orbit_eV": 5.21, "layer_ionisation_energy_eV": 11.25, "layer_electron_affinity_eV": 6.04, "layer_magnetic_order": "none", "layer_thickness_between_outermost_nuclei_Å": 7.53, "layer_strain_when_freed_percent": {"least": -0.2, "greatest": 0.0}, "layer_spacing_in_the_crystal_Å": 8.22, "shortest_contact_between_layers_Å": 2.81}, "ground_state": {"method": "r²SCAN+rVV10", "program": "dft", "energy_above_hull_meV_per_atom": 0, "magnetic_order": "none"}, "notes_on_the_results": {"notes": ["The layer's gap comes out indirect, with its valence top at k = (0.5, −0.5) and its conduction bottom at Γ, but by under 0.1 eV, too little for the method to settle.", "In HSE06, by the DFT code, at the same positions and without spin–orbit coupling, the layer's gap is 6.72 eV, direct or nearly so. The crystal's gap in HSE06 is 6.53 eV.", "In the DFT code's r²SCAN+rVV10, the layer's gap is 5.21 eV with spin–orbit coupling and 5.21 eV without."]}, "run_times": {"this_property": ["r²SCAN+rVV10 single point, 7 runs (15 atoms, 80 k-points): 8 to 15 s each on 16 vCPUs (Intel Xeon), summing to 69 s.", "r²SCAN+rVV10 single point, 3 runs (15 atoms, cell with vacuum): from 18 s (16 k-points) to 25 s (20 k-points) on 4 vCPUs (Intel Xeon), summing to 67 s.", "r²SCAN+rVV10 relaxation in a fixed cell, 5 runs (15 atoms, 20 k-points, cell with vacuum): from 11 s to 23 s (both of those: 5 steps) on 16 vCPUs, summing to 81 s.", "r²SCAN+rVV10 single point with band energies, 4 runs (15 atoms, 20 k-points, cell with vacuum): from 12 s (bands at 28 k-points) to 28 s (bands at 75 k-points) on 16 vCPUs (Intel Xeon), summing to 73 s.", "HSE06 single point with band energies (15 atoms, 16 k-points, bands at 1 k-point, cell with vacuum): 19 s on 32 vCPUs (Intel Xeon).", "HSE06 single point with band energies (15 atoms, 32 k-points, bands at 2 k-points): 47 s on 16 vCPUs (Intel Xeon).", "r²SCAN+rVV10+SOC single point with band energies (15 atoms, 16 k-points, bands at 13 k-points, cell with vacuum): 11 s on 16 vCPUs (AMD EPYC).", "Together these used 90 vCPU-minutes."]}}